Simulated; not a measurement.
{"formula": "TlCu2TaS4", "space_group": "Ama2", "property": "electric field gradients and quadrupole couplings", "method": {"name": "r²SCAN", "program": "dft", "known_error": "In our tests on 74 crystals, 83 quadrupole couplings of various elements lay typically 10% from the measured ones, and within 25% four times in five, though small ones can be far off."}, "notes": ["The gradients are for atoms at rest. Vzz is the tensor's principal value of largest size. A coupling is the size of eQVzz/h, for the isotope's tabulated quadrupole moment Q (Stone, IAEA, INDC(NDS)-0833, 2021). A site's number counts its element's sites in the structure's order.", "Spin–orbit coupling is left out, which can move the gradients at and beside Tl and Ta. In our tests it moved some heavy elements' by next to nothing, and Bi's in Bi₂Se₃ by over half.", "We haven't compared a gradient at Tl with measurement, so the known error doesn't cover it.", "The remaining notes are on the crystal's structure and ground state.", "r²SCAN puts Cu's and Ag's filled d levels too high, so such a compound's gap is typically 0.6 to 1.1 eV too narrow, and can close.", "With spin–orbit coupling a gap in r²SCAN is usually too narrow, so it needn't be nearer the real one than the gap without."], "caution": "Some of these results are doubtful; see the notes after them.", "values": {"sites": {"Tl": {"Vzz_1e21_V_per_m2": -4.41, "asymmetry": 0.1}, "Cu1": {"Vzz_1e21_V_per_m2": 1.41, "asymmetry": 0.98, "isotope": "63Cu", "quadrupole_coupling_size_MHz": 7.52, "highest_NQR_line_MHz": 4.32}, "Cu2": {"Vzz_1e21_V_per_m2": -1.94, "asymmetry": 0.32, "Vzz_axis": "at 29° to its shortest bond (to S)", "isotope": "63Cu", "quadrupole_coupling_size_MHz": 10.3, "highest_NQR_line_MHz": 5.26}, "Ta": {"Vzz_1e21_V_per_m2": -10.7, "asymmetry": 0.2, "isotope": "181Ta", "quadrupole_coupling_size_MHz": 822, "highest_NQR_line_MHz": 175}, "S1": {"Vzz_1e21_V_per_m2": 4.73, "asymmetry": 0.08, "isotope": "33S", "quadrupole_coupling_size_MHz": 7.93, "highest_NQR_line_MHz": 3.97}, "S2": {"Vzz_1e21_V_per_m2": -2.28, "asymmetry": 0.79, "isotope": "33S", "quadrupole_coupling_size_MHz": 3.83, "highest_NQR_line_MHz": 2.1}, "S3": {"Vzz_1e21_V_per_m2": 4.73, "asymmetry": 0.46, "isotope": "33S", "quadrupole_coupling_size_MHz": 7.94, "highest_NQR_line_MHz": 4.11}}}, "structure": {"cell": {"a": 7.418, "b": 18.394, "c": 5.521}, "sites": [["Tl", "4b", 0.25, 0.1815, 0], ["Cu", "4a", 0, 0, 0.2263], ["Cu", "4b", 0.25, 0.394, 0.2082], ["Ta", "4b", 0.25, 0.3885, 0.7078], ["S", "4b", 0.25, 0.2909, 0.4538], ["S", "4b", 0.25, 0.493, 0.4713], ["S", "8c", 0, 0.394, 0.9524]], "relaxed_in": "r²SCAN", "starting_structure": "a calculated one from the Materials Project"}, "ground_state": {"method": "r²SCAN", "program": "dft", "energy_above_hull_meV_per_atom": 0, "magnetic_order": "none"}, "notes_on_the_results": {"notes": ["By Löwdin's projections, Cu1's d orbitals hold 9.73 electrons, and dxy + dx²−y² − (dxz + dyz)/2 − dz² is −0.02, with z along the axis of Vzz; Cu2's d orbitals hold 9.72 electrons, and dxy + dx²−y² − (dxz + dyz)/2 − dz² is +0.02, with z along the axis of Vzz. These counts move charge from anions to cations, so they compare only between sites with like neighbours, and to about 0.03 electron. A positive imbalance makes Vzz more positive, but uneven p orbitals, which aren't counted, often outweigh it.", "Where the asymmetry is near 1, Vzz's sign and axis say little."]}, "run_times": {"this_property": ["r²SCAN single point with electric field gradients (16 atoms, 135 k-points): 53 s on 4 vCPUs (AMD EPYC).", "r²SCAN single point (16 atoms, 135 k-points): 60 s on 4 vCPUs (AMD EPYC).", "Together these used 7.5 vCPU-minutes."]}}